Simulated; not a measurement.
{"formula": "InHf4Te8", "space_group": "R-3m", "property": "optical response and colour of a metal", "method": {"name": "r²SCAN+rVV10", "program": "dft", "known_error": "In our tests on 21 metals, its reflectance near 633 nm missed the measured one by 4 percentage points in the median, but by 19 to 28 in copper, TiN and AuAl₂, and in an earlier test by 38 in VN."}, "notes": ["The spectrum is that of independent particles, without local fields or spin–orbit coupling. The free electrons' damping isn't calculated, but taken as 0.1 eV. The transitions between bands are smeared by 0.1 eV, and their lifetimes, which would smooth peaks and dips, are left out.", "A reflectance is a flat surface's at normal incidence, and the colour is that of its mirror reflection in daylight. They and ε are means over polarisations. The film is free-standing and has that mean ε, and the sunlight is AM1.5G. The sphere is far smaller than the wavelength, and a value for a range is a mean over photon energy. The dip is the lowest clear local minimum from 390 to 750 nm, and its place is only rough.", "The lowest plasmon is taken as the first energy at which ε₁ rises through zero with an ε₂ under 2, or under 5 if that zero is sharp. The strongest peak of energy loss can lie far higher."], "structure": {"cell": {"a": 7.964, "c": 23.35}, "sites": [["In", "3a", 0, 0, 0], ["Hf", "3b", 0, 0, 0.5], ["Hf", "9d", 0.5, 0, 0.5], ["Te", "6c", 0, 0, 0.2416], ["Te", "18h", 0.1649, 0.8351, 0.575]], "relaxed_in": "r²SCAN+rVV10", "starting_structure": "a calculated one from the Alexandria database"}, "values": {"unscreened_plasma_energy_of_free_electrons_eV": 2.15, "least_unscreened_plasma_energy_over_polarisations_eV": 0.67, "polarisation_of_plasmon_and_onset": "across c", "lowest_plasmon_eV": 0.71, "interband_onset_eV": null, "width_of_clear_window_above_plasmon_eV": 0.0, "reflectance_percent": {"450 nm": 27, "550 nm": 37, "633 nm": 43, "650 nm": 44}, "permittivity_at_633_nm": {"ε1": 1.9, "ε2": 11}, "dip_in_reflectance": {"wavelength_nm": 420, "reflectance_percent": 26}, "interband_ε2": {"0.5 eV": 4.9, "0.75 eV": 2.5, "1 eV": 5.4, "1.25 eV": 11, "1.5 eV": 12, "2 eV": 9.9, "3 eV": 5.6, "5 eV": 10}, "colour_CIELAB": {"L*": 67, "a*": 3, "b*": 13, "C*": 14}, "sunlight_absorbed_by_an_opaque_piece_percent": 62, "daylight_through_a_10_nm_film_percent": 48, "width_of_hyperbolic_range_eV": 0.2, "absorption_of_a_small_sphere_in_water_um2_per_um3": {"400 to 700 nm": 17, "700 to 1350 nm": 4.1}, "mean_interband_ε2_from_800_to_2500_nm": 7.1}, "ground_state": {"method": "r²SCAN+rVV10", "program": "dft", "energy_above_hull_meV_per_atom": 45, "magnetic_order": "none"}, "notes_on_the_results": {"notes": ["The free electrons' plasma energy is 2.15 eV (2.6 across c and 0.7 along c). The plasmon is given for light polarised across c, where the crystal conducts best. With the transitions between bands, the lowest plasmon lies at 0.71 eV, where that polarisation's ε₁ rises through zero and ε₂, with the free electrons' part, is 4.1. With such a loss a zero counts only if its width is under a fifth of its energy, and this one's width is 0.13 eV, which depends on the assumed damping. By axis, the lowest plasmons are: 0.71 eV across c and none under 8 eV along c.", "Up to 8 eV, the mean ε₂ of the transitions between bands has local peaks of 17 at 1.7 eV and 11 at 4.8 eV. For light polarised across c, the ε₂ of the transitions between bands is already over 1 at 0.3 eV, the lowest energy that is looked at, so no onset is given. It is over 1 at the plasmon, so no clear window, in which it would stay under 1, opens there.", "At 633 nm, by axis, ε is −1.7 + 13i across c and 9.0 + 5.4i along c. Depending on the polarisation, it reflects 50% across c and 30% along c, a contrast of 20 points.", "Between 0.5 and 5 eV, a small sphere of it in water absorbs with its most prominent peak at 0.67 eV, where its cross-section for each volume is 10 μm² per μm³ and ε is −2.7 + 4.7i for the polarisation that absorbs most. By 5 eV that cross-section has risen further, to 43. The sphere's plasmon needs ε₁ near −3.5 and a small ε₂.", "From 0.43 eV to 0.63 eV the crystal is hyperbolic: ε₁ is negative for one polarisation and positive for another, and in both larger in size than ε₂. The loss matters least at 0.49 eV, where ε is −21 + 11i across c and 7.3 + 4.1i along c. Its lower end is set by the positive ε₁, and just beyond it ε is 5.6 + 5.8i along c. Its upper end is set by the negative ε₁, and just beyond it ε is −5.0 + 5.3i across c."]}, "run_times": {"this_property": ["r²SCAN+rVV10 single point with independent-particle optics (13 atoms, 196 k-points, 259 bands, k·p interpolation between the k-points): 1.9 min on 16 vCPUs (Intel Xeon)."]}}